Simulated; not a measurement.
{"formula": "Li2MnF6", "space_group": "P-3m1", "property": "band gap and magnetic moments under pressure", "method": {"name": "r²SCAN+U (U = 1.7 eV on Mn), from cells of slightly less and more volume with the shape and atoms relaxed, at 0 K", "program": "dft", "known_error": "In our tests of r²SCAN on nine mostly stiff crystals without moments, the gap's dE/d ln V was on average 1.0 eV from the measured one and its dE/dP 7 meV per GPa, though a soft crystal's error per GPa can be many times that, and those tests say nothing of a magnet's slopes."}, "notes": ["The remaining notes are on the crystal's structure and ground state.", "In our tests on five chlorides and bromides, the gap in r²SCAN with a U was up to 1.5 eV too narrow. We have tested no fluoride, whose gap may be several eV too narrow.", "r²SCAN+U can choose the wrong magnetic order, or give one to a crystal that really has none."], "caution": "Some of these results are doubtful; see the notes after them.", "structure": {"cell": {"a": 8.462, "c": 4.376}, "sites": [["Li", "6g", 0.3429, 0, 0], ["Mn", "1a", 0, 0, 0], ["Mn", "2d", "1/3", "2/3", 0.492], ["F", "6i", 0.105, 0.895, 0.2182], ["F", "6i", 0.232, 0.768, 0.7281], ["F", "6i", 0.4354, 0.5646, 0.2517]], "relaxed_in": "r²SCAN+U (U = 1.7 eV on Mn)", "starting_structure": "a calculated one from the Materials Project"}, "values": {"gap_slope_with_pressure_meV_per_GPa": 9.5, "gap_slope_with_log_volume_eV": -0.52, "least_direct_gap_slope_with_log_volume_eV": -0.52, "log_moment_slope_with_log_volume": 0.07, "hydrostatic_bulk_modulus_GPa": 54.6}, "ground_state": {"method": "r²SCAN+U", "program": "dft", "energy_above_hull_meV_per_atom": 32, "band_gap_eV": 3.49, "magnetic_order": "ferromagnetic", "kind_of_order_is_decided_in_this_method": false}, "notes_on_the_results": {"notes": ["With 2% less and more volume (steps of 0.02 in ln V), and the shape and atoms relaxed, in the same magnetic order, the pressure changes by +1.15 and −1.03 GPa, which is a bulk modulus of 54.6 GPa. Each 1% of volume changes a by 0.31% and c by 0.37%.", "The r²SCAN+U gap changes by +11 meV when squeezed and by −10 meV when stretched, so dE/d ln V is −0.52 eV and dE/dP is 9.5 meV per GPa.", "The gap stays direct, so the least direct gap has nearly the same slope.", "The integral of the spin density's size, which is 0.37 μB per atom, changes by −0.14% when squeezed and by +0.14% when stretched, so d ln m/d ln V is 0.07. The net moment doesn't change.", "A slope of under 1 eV in the volume is within the method's error, so even its sign is unsure.", "The remaining notes are on the crystal's structure and ground state.", "The crystal lies 32 meV per atom above another structure of this formula, one from the Materials Project in space group P4_2/mnm.", "The magnetic order is undecided, since the lowest states are too close to rank with confidence.", "The gap depends on the order: in r²SCAN+U and on the same k-points, another state, with opposed spins and no net moment, has a gap that is 0.21 eV wider."]}, "run_times": {"this_property": ["r²SCAN+U relaxation in a fixed cell, 5 runs (27 atoms, 180 k-points, spin-polarised): from 18 s (1 step) to 26 s (4 steps) on 16 vCPUs (AMD EPYC), summing to 1.9 min.", "r²SCAN+U single point with band energies, 3 runs (27 atoms, 180 k-points, spin-polarised): from 17 s (bands at 27 k-points) to 19 s (bands at 26 k-points) on 16 vCPUs (AMD EPYC), summing to 54 s.", "Together these used 45 vCPU-minutes."]}}